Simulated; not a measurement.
{"formula": "BaAsN", "space_group": "C2/m", "property": "Bader charges", "method": {"name": "r²SCAN+rVV10, with Bader's analysis of the density", "program": "our DFT code", "known_error": "In our tests on over 100 crystals, our DFT code's and VASP's mean charges of an element differed by 0.01 e in the median, and by about 0.3 e at most, in perchlorates, where our DFT code's match a calculation with all the electrons."}, "notes": ["A Bader charge is not an oxidation state: in a salt it's usually smaller, and in an alloy it also counts how the atoms share the space.", "Our own script averages the atoms' charges, and gives any maximum of the density on a bond between two like atoms of a non-metal or metalloid to those atoms.", "Electrons between the atoms, as in an electride, count as an atom's unless the density has a maximum there."], "values": {"mean_charges_e": {"Ba": 1.34, "As": -1.14, "N": -0.2}, "mean_basin_volumes_Å3": {"Ba": 28.3, "As": 36.3, "N": 14.5}}, "structure": {"cell": {"a": 9.622, "b": 7.631, "c": 4.899, "beta": 118.39}, "sites": [["Ba", "4i", 0.2354, 0, 0.7226], ["As", "4g", 0, 0.1599, 0], ["N", "4i", 0.4541, 0, 0.3751]], "relaxed_in": "r²SCAN+rVV10", "starting_structure": "a calculated one from the Alexandria database"}, "ground_state": {"method": "r²SCAN+rVV10", "program": "our DFT code", "energy_above_hull_meV_per_atom": 50, "magnetic_order": "none"}, "run_times": {"this_property": ["Our DFT code, r²SCAN+rVV10 single point with Bader charges (6 atoms, 600 k-points): 9 s on 16 vCPUs (Intel Xeon)."]}}